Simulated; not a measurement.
{"formula": "MgSnN2", "space_group": "Pna2_1", "property": "point defect", "of": {"defect": "N vacancy", "site": ["N", "4a", 0.0852, 0.1276, 0.3843]}, "method": {"name": "DD-RSH-CAM supercell at one k-point, with the atoms held where r²SCAN left them after a search in PBEsol, and corrected for its size", "program": "VASP 6.6.1, with our DFT code for the band gap and the permittivities, and pydefect 0.10.1 for the correction", "known_error": "Seven anion vacancies' levels were 0.2 eV from measured ones on average."}, "notes": ["The remaining notes are on the crystal's structure and ground state.", "The gap in r²SCAN is typically 20 to 30% too narrow, by our tests."], "caution": "Some of these results are doubtful; see the notes after them.", "values": {"host_band_gap_eV": 2.7, "stable_charges": [3, 2, 1, 0], "transition_levels": [{"charges": "+3/+2", "above_valence_band_eV": 0.41, "below_conduction_band_eV": 2.29}, {"charges": "+2/+1", "above_valence_band_eV": 0.53, "below_conduction_band_eV": 2.18}, {"charges": "+1/0", "above_valence_band_eV": 2.66, "below_conduction_band_eV": 0.05}]}, "structure": {"cell": {"a": 5.913, "b": 6.878, "c": 5.477}, "sites": [["Mg", "4a", 0.0831, 0.1246, 0], ["Sn", "4a", 0.0834, 0.6257, 0.0029], ["N", "4a", 0.0788, 0.6221, 0.382], ["N", "4a", 0.0852, 0.1276, 0.3843]], "relaxed_in": "r²SCAN", "starting_structure": "a calculated one from the Materials Project"}, "ground_state": {"method": "r²SCAN", "program": "our DFT code", "energy_above_hull_meV_per_atom": 0, "magnetic_order": "none"}, "notes_on_the_results": {"notes": ["Charges from +3 to −1 were calculated, in a supercell of 64 atoms whose images lie 10.6 Å apart. There, at one mean-value k-point, away from Γ, VASP relaxed 14 defect structures with PBEsol, and then, with r²SCAN, the best at each charge that the defect held. A relaxation stops, often at its first step in the second functional, once it is predicted to gain under 4 meV more in the first or 8 meV in the second, and that gain is counted. One that runs out of steps may have up to 50 meV left. The size correction (after Kumagai and Oba) uses a static permittivity of 8.8 to 10.4 by axis. Of two sites it is on the one that is lowest at a charge of +3, by 0.10 eV in PBEsol. Its other charges were started only there, and on another site its levels may differ.", "VASP then ran DD-RSH-CAM on five of the defect's structures and on the perfect cell, with the atoms held. Those are the states that were stable in r²SCAN or might become so, and the hybrid hasn't tested any other charge. The valence-band top is the perfect cell's highest level, moved by r²SCAN's step from its k-point to the true top, and the gap of 2.7 eV is DD-RSH-CAM's by our DFT code. These values leave out spin–orbit coupling, which hardly changes the ground state's gap. DD-RSH-CAM's share of exact exchange falls from 100% at short range to 18% at long range, which is the inverse of the crystal's electronic permittivity, and is half way between at 0.4 Å.", "As the Fermi level rises through the gap, the defect's charge goes from +3 to +2, then +1, then 0. (+3/+2) lies 0.41 eV above the valence-band top and 2.29 eV below the conduction-band bottom. (+2/+1) lies 0.53 eV above the valence-band top and 2.18 eV below the conduction-band bottom. (+1/0) lies 2.66 eV above the valence-band top and 0.05 eV below the conduction-band bottom. No negative state was found to be stable in the gap (though the crossing (0/−1) lies only 0.39 eV inside the conduction band).", "Counting from the valence-band top, the study from r²SCAN's energies, in HSE06's gap of 2.3 eV, has (+2/+1) at 0.20 eV; (+1/0) at 2.19 eV. That puts (+2/+1) 2.08 eV and (+1/0) 0.08 eV below HSE06's conduction-band bottom.", "At a charge of +3, its 2 nearest Sn (at first 2.07 Å away) move about 0.35 Å outwards, and its 2 nearest Mg (at first 2.10 Å away) move about 0.4 Å outwards. At a charge of +2, with one unpaired electron and 80% of the atoms' spin on two Sn and six N, its 2 nearest Sn (at first 2.07 Å away) move about 0.1 Å outwards, and its 2 nearest Mg (at first 2.10 Å away) move about 0.35 Å outwards. At a charge of +1, its 2 nearest Sn (at first 2.07 Å away) move about 0.1 Å inwards, and its 2 nearest Mg (at first 2.10 Å away) move about 0.3 Å outwards. At a charge of 0, with one unpaired electron and 69% of the atoms' spin on two Sn and two N, its 2 nearest Sn (at first 2.07 Å away) move about 0.1 Å inwards, and its 2 nearest Mg (at first 2.10 Å away) move about 0.2 Å outwards.", "The charge +2 is stable by only 0.06 eV, which is within this method's error, so it may not be stable at all."]}, "run_times": {"this_property": ["Our DFT code, r²SCAN DFPT permittivity and Born charges with their ground state (16 atoms, 72 k-points, 294-point k-mesh for the density and further k-points of its own for the field's response): 92 s on 16 vCPUs (Intel Xeon).", "Our DFT code, RPA@r²SCAN dielectric matrix at one q-point with its ground state (16 atoms, 2 k-points, 929 empty bands, 150 eV screening cutoff): 19 s on 16 vCPUs (AMD EPYC).", "Our DFT code, DD-RSH-CAM single point (16 atoms, 54 k-points): 70 s on 16 vCPUs (AMD EPYC).", "Our DFT code, r²SCAN single point (16 atoms, 48 k-points): 25 s on 4 vCPUs (AMD EPYC 7R43).", "Our DFT code, HSE06 single point (16 atoms, 54 k-points): 64 s on 16 vCPUs (Intel Xeon).", "Our DFT code, r²SCAN single point with band energies (16 atoms, 108 k-points, bands at 4 k-points): 27 s on 4 vCPUs (Intel Xeon Platinum 8488C).", "Our DFT code, r²SCAN DFPT Γ-point phonons, permittivity and Born charges with their ground state (16 atoms, 72 k-points, 294-point k-mesh for the density and further k-points of its own for the field's response): 64 s on 16 vCPUs (AMD EPYC).", "pydefect, finite-size charge corrections, 19 runs: 1 to 3 s each on 4 vCPUs (AMD EPYC), summing to 42 s.", "Its runs, timed or not, include those on the perfect crystal, and the semilocal search for the defect's structures."]}}